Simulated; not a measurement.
{"formula": "SrTeCl6", "space_group": "R-3", "property": "refractive index and optical absorption", "method": {"name": "r²SCAN+rVV10 by independent particles, moved to HSE06's gap, without excitons, local fields, phonons or spin–orbit coupling", "program": "dft", "known_error": "In our tests on 54 crystals with direct gaps over 1.2 eV, it missed the refractive index measured below the gap by 3% on average, while Abbe numbers were about a quarter too high, and absorption near the edge was often only half the measured."}, "notes": ["The onsets share the error of HSE06's gap. In our tests on 150 semiconductors to which it gave 1 to 4 eV, HSE06 missed the measured gap by 0.3 eV on average, and was up to about 1 eV too narrow in ionic ones.", "Coordinates of k are in the reciprocal axes of the conventional cell.", "The remaining notes are on the crystal's structure and ground state.", "The gap of a halide in r²SCAN+rVV10 is typically 25 to 35% too narrow, by our tests.", "With spin–orbit coupling a gap in r²SCAN+rVV10 is usually too narrow, so it needn't be nearer the real one than the gap without."], "caution": "Some of these results are doubtful; see the notes after them.", "structure": {"cell": {"a": 6.564, "c": 18.426}, "sites": [["Sr", "3a", 0, 0, 0], ["Te", "3b", 0, 0, 0.5], ["Cl", "18f", -0.0026, 0.3668, 0.0879]], "relaxed_in": "r²SCAN+rVV10", "starting_structure": "a calculated one from the Alexandria database"}, "values": {"refractive_index_at_long_wavelengths": 2.06, "electronic_permittivity": 4.26, "refractive_index_at_589_nm": 2.18, "refractive_index_at_589_nm_by_polarisation": {"across c": 2.18, "along c": 2.16}, "birefringence_at_long_wavelengths": 0.016, "birefringence_at_589_nm": 0.018, "abbe_number": 12, "onset_of_direct_absorption_at_1_per_μm_eV": 3.77, "onset_above_band_gap_eV": 0.0, "onset_of_direct_absorption_at_10_per_μm_eV": 3.83, "direct_absorption_at_589_nm_per_μm": 0, "efficiency_of_an_ideal_solar_cell_0.5_μm_thick_by_direct_absorption_percent": 0.3}, "ground_state": {"method": "r²SCAN+rVV10", "program": "dft", "energy_above_hull_meV_per_atom": 67, "magnetic_order": "none"}, "notes_on_the_results": {"notes": ["Every transition is moved up by 0.56 eV, which makes the least direct gap 3.77 eV, as in HSE06. That is also its band gap.", "The transition across r²SCAN+rVV10's least direct gap, at the zone-boundary point k = (0.5, 0, 0.5), is allowed: its Kane energy 2|p|²/m is 1.38 eV, as a mean over polarisations.", "Up to 11 eV, the mean ε₂, smoothed by 0.1 eV, has peaks of 12 at 4.2 eV, 7.6 at 6.4 eV and 2.0 at 8.7 eV.", "Spin–orbit coupling, which is left out, narrows the least direct gap by 0.29 eV, and may move the onsets by as much."]}, "run_times": {"this_property": ["HSE06 single point with band energies (8 atoms, 25 k-points, bands at 5 k-points): 20 s on 16 vCPUs (Intel Xeon).", "r²SCAN+rVV10 single point with independent-particle optics (8 atoms, 98 k-points, 80 bands, k·p interpolation between the k-points): 34 s on 4 vCPUs (Intel Xeon).", "r²SCAN+rVV10 single point with independent-particle optics (8 atoms, 98 k-points, 1 k-point for the optics, 23 empty bands): 33 s on 4 vCPUs (Intel Xeon).", "Together these used 9.8 vCPU-minutes."]}}